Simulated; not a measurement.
{"formula": "Ta2VMn3", "space_group": "P6_3/mmc", "property": "plasma frequency and Fermi velocity", "method": {"name": "r²SCAN", "program": "The DFT code and BoltzTraP2 26.3.1", "known_error": "In our tests on 28 metals, its plasma frequencies missed the measured ones by 13% in the median and were mostly too high, most of all in the magnets Fe and FeSn, at 1.7 and 2.6 times the measured."}, "notes": ["BoltzTraP2 interpolated the bands from 1840 irreducible k-points. The sums over the Fermi surface are at 300 K, without spin–orbit coupling, averaged over magnetic domains. The plasma frequency is Drude's, unscreened. All electrons are taken to have one mean free path λ, which isn't calculated. Correlations that make electrons heavier are left out.", "These are the figures of the magnetic order that is given, and can change much with that order.", "The remaining notes are on the crystal's structure and ground state.", "r²SCAN can give a metal moments that are too large, or that the real one lacks, and can choose the wrong order."], "caution": "The crystal's structure or ground state is in some doubt; see the notes after the results.", "values": {"plasma_frequency_eV": 1.77, "rms_fermi_velocity_1e5_m_per_s": 1.42, "resistivity_times_mean_free_path_1e-16_ohm_m2": 24.2, "lowest_plasma_frequency_eV": 1.52, "highest_plasma_frequency_eV": 2.2, "resistivity_times_mean_free_path_along_best_axis_1e-16_ohm_m2": 16.4, "resistivity_times_mean_free_path_along_worst_axis_1e-16_ohm_m2": 31.7}, "structure": {"cell": {"a": 4.966, "c": 7.996}, "sites": [["Ta", "4f", "1/3", "2/3", 0.0664], ["V", "2a", 0, 0, 0], ["Mn", "6h", 0.8282, 0.6564, 0.25]], "relaxed_in": "r²SCAN", "starting_structure": "a calculated one from the Open Quantum Materials Database"}, "ground_state": {"method": "r²SCAN", "program": "dft", "energy_above_hull_meV_per_atom": 21, "magnetic_order": "antiferromagnetic"}, "notes_on_the_results": {"notes": ["The plasma frequency is 1.52 eV in the ab plane and 2.20 along c, with a root mean square of 1.77. On their own k-mesh, these sums have 0.85 states per eV and atom at the Fermi level.", "The resistivity times λ is 31.7 × 10⁻¹⁶ Ω m² in the ab plane and 16.4 along c, with a harmonic mean of 24.2.", "The remaining notes are on the crystal's structure and ground state.", "In its magnetic order, a distortion strains the crystal by up to 1.1% and shifts atoms by up to 0.04 Å, which is averaged out in the structure that is given."]}, "run_times": {"this_property": ["r²SCAN single point with band energies, 21 runs (24 atoms, 240 k-points, spin-polarised): from 44 s (bands at 117 k-points) to 4.8 min (bands at 160 k-points) on 16 vCPUs, summing to 50 min.", "BoltzTraP2, band interpolation and Boltzmann transport, 5 runs (24 atoms): from 5 s (24 bands, 52 irreducible k-points) to 26 s (28 bands, 1,840 irreducible k-points) on 4 vCPUs (AMD EPYC), summing to 52 s.", "Together these used 13 vCPU-hours."]}}